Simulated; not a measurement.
{"material": "β-Ga₂O₃/β-Al₁.₂₅In₀.₂₅Ga₀.₅O₃ on β-Al₁.₂₅In₀.₂₅Ga₀.₅O₃(010)", "family": "junctions of β-Ga₂O₃'s alloys", "design": {"substrate": "beta-Al1.25In0.25Ga0.5O3", "face": "010", "first": "beta-Ga2O3", "second": "beta-Al1.25In0.25Ga0.5O3"}, "junction": "β-Ga₂O₃/β-Al₁.₂₅In₀.₂₅Ga₀.₅O₃ on β-Al₁.₂₅In₀.₂₅Ga₀.₅O₃(010)", "structure": "β-gallia", "substrate": "β-Al₁.₂₅In₀.₂₅Ga₀.₅O₃", "face": "(010)", "method": {"program": "dft", "version": "0.2.0 for most permittivities and relaxations of superlattices", "settings": "PAW at 520 eV. Each layer is relaxed in r²SCAN as a strained bulk crystal. Its band edges are those of a dielectric-dependent hybrid, which is PBE0 with its share of exact exchange set once to the inverse of the layer's electronic permittivity in r²SCAN. r²SCAN adds the shifts from a finer k-mesh and from spin–orbit coupling. The potentials at the atoms of an r²SCAN superlattice line up the two layers, whose middles are held while the interfaces relax, and the barriers are the mean of its two interfaces'."}, "check_against_measurements": {"summary": "The barrier for electrons was compared with 10 measured junctions of β-(Al,Ga)₂O₃ on β-Ga₂O₃ (Bhuiyan et al., 2020, 2021 and 2023; Wakabayashi et al., 2018), each a valence offset from photoemission plus measured gaps, with up to 52% Al, which was rounded to eighths. Its mean error was 0.07 eV in a value and 0.12 eV in a change between two junctions, but nine of the ten come from one laboratory and are uncertain by 0.15 to 0.2 eV, and four are on (100), which isn't offered here since its calculated value depends by up to 0.2 eV on where the alloy's cell is cut. The barrier for holes, on which the type of alignment rests, failed its check, and the face's effect, alloys with In or more Al, other substrates and the gaps are unchecked.", "properties": {"barrier for electrons": {"bar": "met", "least_change_taken_as_resolved": "0.2 eV"}}, "failed": {"barrier for holes": "an error in a change of 0.133 eV, against a bar of 0.06 and 0.125 for predicting no change"}}, "warnings": "An alloy is one small ordered cell, the interfaces are undoped, and the atoms don't vibrate. Whether a layer could be grown, or would relax its strain, separate or take another structure, is untested.", "definitions": "The barrier for electrons is the second layer's conduction edge less the first's, and that for holes is the first's valence edge less the second's. Of the four methods, the last is the result, and the only one that the check against measurements speaks of. The substrate only sets the lattice in the plane. Strain is positive under tension, against a lattice that in an alloy is interpolated linearly between calculated ones.", "barriers_from_the_first_layer_into_the_second_eV": {"r²SCAN": {"electrons": 0.693, "holes": -0.159}, "HSE06": {"electrons": 0.611, "holes": -0.129}, "dielectric-dependent hybrid": {"electrons": 0.747, "holes": 0.133}, "that hybrid with spin–orbit coupling": {"electrons": 0.747, "holes": 0.133}}, "calculated_alignment": "straddling (type I)", "layers": [{"material": "β-Ga₂O₃", "is_an_ordered_model_of_an_alloy": false, "strains_along_the_cell_vectors_in_the_plane_percent": [-1.14, -0.79], "principal_strains_in_the_plane_percent": [-1.24, -0.54], "strain_along_the_growth_percent": 0.51, "mean_bonds_A": {"Ga–O": 1.991, "Ga–O in tetrahedra": 1.838}, "electronic_permittivity_r2scan": 3.75, "share_of_exact_exchange": 0.266, "orbitals_of_the_edges_r2scan": {"valence": {"O 2p": 0.985, "Ga 3d": 0.012}, "conduction": {"O 2s": 0.322, "O 2p": 0.011, "Ga 4s": 0.659, "Ga 4p": 0.008}}, "gap_eV": {"r²SCAN": 3.119, "HSE06": 4.269, "dielectric-dependent hybrid": 5.151, "that hybrid with spin–orbit coupling": 5.152}, "structure_before_relaxing_A": {"symbols": ["O", "O", "O", "O", "O", "O", "O", "O", "O", "O", "O", "O", "Ga", "Ga", "Ga", "Ga", "Ga", "Ga", "Ga", "Ga"], "cell": [[5.743, 0.0, 0.0], [-2.832424, 11.822437, 0.0], [0.0, 0.0, 3.055406]], "positions": [[0.16438, 1.950702, 0.0], [2.7433, 2.045282, 0.0], [0.071068, 5.863929, 0.0], [2.839507, 5.958508, 0.0], [0.167276, 9.777156, 0.0], [2.746196, 9.871735, 0.0], [4.255719, 0.04729, 1.527703], [1.583488, 3.865937, 1.527703], [4.162408, 3.960516, 1.527703], [-1.251832, 7.861921, 1.527703], [1.327087, 7.9565, 1.527703], [-1.345144, 11.775147, 1.527703], [2.976674, 4.019629, 0.0], [-0.066098, 7.802809, 0.0], [1.350114, 1.89159, 1.527703], [1.560461, 9.930847, 1.527703], [4.310767, 1.064019, 0.0], [-1.400191, 10.758418, 0.0], [0.016021, 4.847199, 1.527703], [2.894555, 6.975238, 1.527703]]}, "structure_after_relaxing_A": {"symbols": ["O", "O", "O", "O", "O", "O", "O", "O", "O", "O", "O", "O", "Ga", "Ga", "Ga", "Ga", "Ga", "Ga", "Ga", "Ga"], "cell": [[5.743, 0.0, 0.0], [-2.832424, 11.822437, 0.0], [0.0, 0.0, 3.054521]], "positions": [[0.15529, 1.954686, -0.0], [2.740696, 2.045046, -0.0], [0.059764, 5.873215, -0.0], [2.850812, 5.949222, 0.0], [0.16988, 9.777391, -0.0], [2.755286, 9.867751, -0.0], [4.267024, 0.038003, 1.527261], [1.586092, 3.866172, 1.527261], [4.171498, 3.956533, 1.527261], [-1.260922, 7.865904, 1.527261], [1.324483, 7.956265, 1.527261], [-1.356448, 11.784434, 1.527261], [2.977976, 4.025248, -0.0], [-0.0674, 7.797189, -0.0], [1.348812, 1.88597, 1.527261], [1.561763, 9.936467, 1.527261], [4.310057, 1.056648, -0.0], [-1.399482, 10.76579, -0.0], [0.016731, 4.854571, 1.527261], [2.893845, 6.967866, 1.527261]]}}, {"material": "β-Al₁.₂₅In₀.₂₅Ga₀.₅O₃", "is_an_ordered_model_of_an_alloy": true, "strains_along_the_cell_vectors_in_the_plane_percent": [0.0, 0.0], "principal_strains_in_the_plane_percent": [-0.0, 0.0], "strain_along_the_growth_percent": -0.13, "mean_bonds_A": {"In–O": 2.125, "Al–O": 1.948, "Al–O in tetrahedra": 1.781, "Ga–O in tetrahedra": 1.836}, "electronic_permittivity_r2scan": 3.3, "share_of_exact_exchange": 0.303, "orbitals_of_the_edges_r2scan": {"valence": {"O 2p": 0.978, "Al 3p": 0.013}, "conduction": {"O 2s": 0.278, "O 2p": 0.116, "In 5s": 0.177, "In 5p": 0.007, "Al 3s": 0.151, "Al 3p": 0.015, "Ga 4s": 0.252}}, "gap_eV": {"r²SCAN": 3.652, "HSE06": 4.751, "dielectric-dependent hybrid": 6.031, "that hybrid with spin–orbit coupling": 6.031}, "structure_before_relaxing_A": {"symbols": ["O", "O", "O", "O", "O", "O", "O", "O", "O", "O", "O", "O", "In", "Al", "Al", "Al", "Al", "Al", "Ga", "Ga"], "cell": [[5.743, 0.0, 0.0], [-2.832424, 11.822437, 0.0], [0.0, 0.0, 3.005]], "positions": [[0.16438, 1.950702, 0.0], [2.7433, 2.045282, 0.0], [0.071068, 5.863929, 0.0], [2.839507, 5.958508, 0.0], [0.167276, 9.777156, 0.0], [2.746196, 9.871735, 0.0], [4.255719, 0.04729, 1.5025], [1.583488, 3.865937, 1.5025], [4.162408, 3.960516, 1.5025], [-1.251832, 7.861921, 1.5025], [1.327087, 7.9565, 1.5025], [-1.345144, 11.775147, 1.5025], [2.976674, 4.019629, 0.0], [-0.066098, 7.802809, 0.0], [1.350114, 1.89159, 1.5025], [1.560461, 9.930847, 1.5025], [4.310767, 1.064019, 0.0], [-1.400191, 10.758418, 0.0], [0.016021, 4.847199, 1.5025], [2.894555, 6.975238, 1.5025]]}, "structure_after_relaxing_A": {"symbols": ["O", "O", "O", "O", "O", "O", "O", "O", "O", "O", "O", "O", "In", "Al", "Al", "Al", "Al", "Al", "Ga", "Ga"], "cell": [[5.743, 0.0, 0.0], [-2.832424, 11.822437, 0.0], [0.0, 0.0, 3.001196]], "positions": [[0.130409, 1.702246, 0.0], [2.687288, 1.820152, 0.0], [0.13884, 6.031019, 0.0], [2.88595, 6.128973, 0.0], [0.145199, 9.82562, 0.0], [2.712962, 9.940873, 0.0], [4.229089, 0.012692, 1.500598], [1.436235, 3.706821, 1.500598], [4.357762, 3.91018, 1.500598], [-1.152271, 7.953292, 1.500598], [1.322707, 8.097132, 1.500598], [-1.391323, 11.657063, 1.500598], [2.949763, 3.999248, 0.0], [-0.001944, 7.915882, 0.0], [1.277611, 1.702987, 1.500598], [1.529037, 9.999212, 1.500598], [4.270187, 0.948864, 0.0], [-1.432675, 10.725604, 0.0], [0.06874, 4.96871, 1.500598], [2.94219, 7.177803, 1.500598]]}}], "superlattice": {"thicknesses_A": {"β-Al₁.₂₅In₀.₂₅Ga₀.₅O₃": 10.5, "β-Ga₂O₃": 10.7}, "atoms_held": [2, 5, 9, 12, 16, 19, 22, 25, 29, 32, 36, 39, 44, 47, 50, 53, 58, 61, 64, 67, 71, 74, 78, 81, 85, 88, 93, 96, 100, 103, 107, 110, 113, 116, 121, 124, 127, 130, 135, 138], "structure_before_relaxing_A": {"symbols": ["O", "O", "O", "O", "O", "O", "O", "O", "O", "O", "O", "O", "O", "O", "O", "O", "O", "O", "O", "O", "O", "O", "O", "O", "O", "O", "O", "O", "O", "O", "O", "O", "O", "O", "O", "O", "O", "O", "O", "O", "O", "O", "In", "In", "In", "In", "Al", "Al", "Al", "Al", "Al", "Al", "Al", "Al", "Al", "Al", "Al", "Al", "Al", "Al", "Al", "Al", "Al", "Ga", "Ga", "Ga", "Ga", "Ga", "Ga", "Ga", "O", "O", "O", "O", "O", "O", "O", "O", "O", "O", "O", "O", "O", "O", "O", "O", "O", "O", "O", "O", "O", "O", "O", "O", "O", "O", "O", "O", "O", "O", "O", "O", "O", "O", "O", "O", "O", "O", "O", "O", "O", "O", "Ga", "Ga", "Ga", "Ga", "Ga", "Ga", "Ga", "Ga", "Ga", "Ga", "Ga", "Ga", "Ga", "Ga", "Ga", "Ga", "Ga", "Ga", "Ga", "Ga", "Ga", "Ga", "Ga", "Ga", "Ga", "Ga", "Ga", "Ga"], "cell": [[5.743, 0.0, 0.0], [-2.832424, 11.822437, 0.0], [0.0, 0.0, 21.195009]], "positions": [[0.130409, 1.702246, 0.0], [0.130409, 1.702246, 3.001196], [0.130409, 1.702246, 6.002392], [0.130409, 1.702246, 9.003588], [2.687288, 1.820152, 3.001196], [2.687288, 1.820152, 6.002392], [2.687288, 1.820152, 9.003588], [0.13884, 6.031019, 0.0], [0.13884, 6.031019, 3.001196], [0.13884, 6.031019, 6.002392], [0.13884, 6.031019, 9.003588], [2.88595, 6.128973, 3.001196], [2.88595, 6.128973, 6.002392], [2.88595, 6.128973, 9.003588], [0.145199, 9.82562, 0.0], [0.145199, 9.82562, 3.001196], [0.145199, 9.82562, 6.002392], [0.145199, 9.82562, 9.003588], [2.712962, 9.940873, 3.001196], [2.712962, 9.940873, 6.002392], [2.712962, 9.940873, 9.003588], [4.229089, 0.012692, 1.500598], [4.229089, 0.012692, 4.501794], [4.229089, 0.012692, 7.50299], [1.436235, 3.706821, 1.500598], [1.436235, 3.706821, 4.501794], [1.436235, 3.706821, 7.50299], [1.436235, 3.706821, 10.504186], [4.357762, 3.91018, 1.500598], [4.357762, 3.91018, 4.501794], [4.357762, 3.91018, 7.50299], [-1.152271, 7.953292, 1.500598], [-1.152271, 7.953292, 4.501794], [-1.152271, 7.953292, 7.50299], [-1.152271, 7.953292, 10.504186], [1.322707, 8.097132, 1.500598], [1.322707, 8.097132, 4.501794], [1.322707, 8.097132, 7.50299], [-1.391323, 11.657063, 1.500598], [-1.391323, 11.657063, 4.501794], [-1.391323, 11.657063, 7.50299], [-1.391323, 11.657063, 10.504186], [2.949763, 3.999248, 0.0], [2.949763, 3.999248, 3.001196], [2.949763, 3.999248, 6.002392], [2.949763, 3.999248, 9.003588], [-0.001944, 7.915882, 3.001196], [-0.001944, 7.915882, 6.002392], [-0.001944, 7.915882, 9.003588], [1.277611, 1.702987, 1.500598], [1.277611, 1.702987, 4.501794], [1.277611, 1.702987, 7.50299], [1.529037, 9.999212, 1.500598], [1.529037, 9.999212, 4.501794], [1.529037, 9.999212, 7.50299], [1.529037, 9.999212, 10.504186], [4.270187, 0.948864, 0.0], [4.270187, 0.948864, 3.001196], [4.270187, 0.948864, 6.002392], [4.270187, 0.948864, 9.003588], [-1.432675, 10.725604, 3.001196], [-1.432675, 10.725604, 6.002392], [-1.432675, 10.725604, 9.003588], [0.06874, 4.96871, 1.500598], [0.06874, 4.96871, 4.501794], [0.06874, 4.96871, 7.50299], [2.94219, 7.177803, 1.500598], [2.94219, 7.177803, 4.501794], [2.94219, 7.177803, 7.50299], [2.94219, 7.177803, 10.504186], [0.15529, 1.954686, 12.031446], [0.15529, 1.954686, 15.085967], [0.15529, 1.954686, 18.140488], [2.740696, 2.045046, 12.031446], [2.740696, 2.045046, 15.085967], [2.740696, 2.045046, 18.140488], [2.740696, 2.045046, -0.0], [0.059764, 5.873215, 12.031446], [0.059764, 5.873215, 15.085967], [0.059764, 5.873215, 18.140488], [2.850812, 5.949222, 12.031446], [2.850812, 5.949222, 15.085967], [2.850812, 5.949222, 18.140488], [2.850812, 5.949222, -0.0], [0.16988, 9.777391, 12.031446], [0.16988, 9.777391, 15.085967], [0.16988, 9.777391, 18.140488], [2.755286, 9.867751, 12.031446], [2.755286, 9.867751, 15.085967], [2.755286, 9.867751, 18.140488], [2.755286, 9.867751, -0.0], [4.267024, 0.038003, 10.504186], [4.267024, 0.038003, 13.558707], [4.267024, 0.038003, 16.613228], [4.267024, 0.038003, 19.667749], [1.586092, 3.866172, 13.558707], [1.586092, 3.866172, 16.613228], [1.586092, 3.866172, 19.667749], [4.171498, 3.956533, 10.504186], [4.171498, 3.956533, 13.558707], [4.171498, 3.956533, 16.613228], [4.171498, 3.956533, 19.667749], [-1.260922, 7.865904, 13.558707], [-1.260922, 7.865904, 16.613228], [-1.260922, 7.865904, 19.667749], [1.324483, 7.956265, 10.504186], [1.324483, 7.956265, 13.558707], [1.324483, 7.956265, 16.613228], [1.324483, 7.956265, 19.667749], [-1.356448, 11.784434, 13.558707], [-1.356448, 11.784434, 16.613228], [-1.356448, 11.784434, 19.667749], [2.977976, 4.025248, 12.031446], [2.977976, 4.025248, 15.085967], [2.977976, 4.025248, 18.140488], [-0.0674, 7.797189, 12.031446], [-0.0674, 7.797189, 15.085967], [-0.0674, 7.797189, 18.140488], [-0.0674, 7.797189, -0.0], [1.348812, 1.88597, 10.504186], [1.348812, 1.88597, 13.558707], [1.348812, 1.88597, 16.613228], [1.348812, 1.88597, 19.667749], [1.561763, 9.936467, 13.558707], [1.561763, 9.936467, 16.613228], [1.561763, 9.936467, 19.667749], [4.310057, 1.056648, 12.031446], [4.310057, 1.056648, 15.085967], [4.310057, 1.056648, 18.140488], [-1.399482, 10.76579, 12.031446], [-1.399482, 10.76579, 15.085967], [-1.399482, 10.76579, 18.140488], [-1.399482, 10.76579, -0.0], [0.016731, 4.854571, 10.504186], [0.016731, 4.854571, 13.558707], [0.016731, 4.854571, 16.613228], [0.016731, 4.854571, 19.667749], [2.893845, 6.967866, 13.558707], [2.893845, 6.967866, 16.613228], [2.893845, 6.967866, 19.667749]]}, "structure_after_relaxing_A": {"symbols": ["O", "O", "O", "O", "O", "O", "O", "O", "O", "O", "O", "O", "O", "O", "O", "O", "O", "O", "O", "O", "O", "O", "O", "O", "O", "O", "O", "O", "O", "O", "O", "O", "O", "O", "O", "O", "O", "O", "O", "O", "O", "O", "In", "In", "In", "In", "Al", "Al", "Al", "Al", "Al", "Al", "Al", "Al", "Al", "Al", "Al", "Al", "Al", "Al", "Al", "Al", "Al", "Ga", "Ga", "Ga", "Ga", "Ga", "Ga", "Ga", "O", "O", "O", "O", "O", "O", "O", "O", "O", "O", "O", "O", "O", "O", "O", "O", "O", "O", "O", "O", "O", "O", "O", "O", "O", "O", "O", "O", "O", "O", "O", "O", "O", "O", "O", "O", "O", "O", "O", "O", "O", "O", "Ga", "Ga", "Ga", "Ga", "Ga", "Ga", "Ga", "Ga", "Ga", "Ga", "Ga", "Ga", "Ga", "Ga", "Ga", "Ga", "Ga", "Ga", "Ga", "Ga", "Ga", "Ga", "Ga", "Ga", "Ga", "Ga", "Ga", "Ga"], "cell": [[5.743, 0.0, 0.0], [-2.832424, 11.822437, 0.0], [0.0, 0.0, 21.195009]], "positions": [[0.112528, 1.779609, 0.054061], [0.121426, 1.734757, 3.019024], [0.130409, 1.702246, 6.002392], [0.097824, 1.774912, 8.946218], [2.689796, 1.831082, 3.021118], [2.687288, 1.820152, 6.002392], [2.713142, 1.852499, 8.953436], [0.093608, 5.911917, -0.046392], [0.132396, 6.010167, 2.990725], [0.13884, 6.031019, 6.002392], [0.100846, 5.985066, 9.036173], [2.880674, 6.113248, 3.015661], [2.88595, 6.128973, 6.002392], [2.861939, 6.109334, 8.988465], [0.187532, 9.815766, 0.039855], [0.145988, 9.827048, 3.007945], [0.145199, 9.82562, 6.002392], [0.137956, 9.805686, 9.006969], [2.714889, 9.940543, 3.018271], [2.712962, 9.940873, 6.002392], [2.711779, 9.937869, 8.984696], [4.241951, 0.011844, 1.512298], [4.229089, 0.012692, 4.501794], [4.226209, 0.002035, 7.493789], [1.462534, 3.711424, 1.483377], [1.436235, 3.706821, 4.501794], [1.4558, 3.717115, 7.520486], [1.517321, 3.814867, 10.617357], [4.347553, 3.891225, 1.470369], [4.357762, 3.91018, 4.501794], [4.351315, 3.923375, 7.52234], [-1.180855, 7.941161, 1.561993], [-1.152271, 7.953292, 4.501794], [-1.151931, 7.941807, 7.501153], [-1.208089, 7.910507, 10.465544], [1.323872, 8.074934, 1.5725], [1.322707, 8.097132, 4.501794], [1.317261, 8.085457, 7.497073], [-1.387959, 11.720219, 1.571308], [-1.391323, 11.657063, 4.501794], [-1.39136, 11.666218, 7.499457], [-1.3783, 11.695924, 10.450016], [2.977404, 4.01073, -0.065321], [2.95938, 4.000876, 2.992963], [2.949763, 3.999248, 6.002392], [2.980889, 4.010645, 9.06097], [0.00477, 7.899224, 3.018071], [-0.001944, 7.915882, 6.002392], [-0.011206, 7.879764, 9.002827], [1.289028, 1.749843, 1.536476], [1.277611, 1.702987, 4.501794], [1.291694, 1.724452, 7.479636], [1.519296, 9.985287, 1.5414], [1.529037, 9.999212, 4.501794], [1.527528, 9.987663, 7.495515], [1.524419, 9.965934, 10.473268], [4.277989, 0.976325, 0.033321], [4.272328, 0.958607, 3.010338], [4.270187, 0.948864, 6.002392], [4.272795, 0.952617, 8.977088], [-1.432138, 10.717737, 3.018756], [-1.432675, 10.725604, 6.002392], [-1.432569, 10.712959, 8.983136], [0.071013, 4.928713, 1.502176], [0.06874, 4.96871, 4.501794], [0.078619, 4.961338, 7.506044], [2.925526, 7.15869, 1.512835], [2.94219, 7.177803, 4.501794], [2.94093, 7.171034, 7.505322], [2.908245, 7.085688, 10.531344], [0.145291, 1.859794, 12.029405], [0.15529, 1.954686, 15.085967], [0.152315, 1.89685, 18.136837], [2.723717, 2.011876, 12.034391], [2.740696, 2.045046, 15.085967], [2.724617, 2.020782, 18.137202], [2.711354, 1.854256, 0.049567], [0.089545, 5.940512, 12.070752], [0.059764, 5.873215, 15.085967], [0.082512, 5.918831, 18.106988], [2.85696, 5.982838, 12.013754], [2.850812, 5.949222, 15.085967], [2.855951, 5.960577, 18.155618], [2.871066, 6.115298, 0.012836], [0.182846, 9.804807, 11.98732], [0.16988, 9.777391, 15.085967], [0.176826, 9.797589, 18.129382], [2.70426, 9.878833, 11.957896], [2.755286, 9.867751, 15.085967], [2.745599, 9.863856, 18.150437], [2.713612, 9.868102, 0.070741], [4.241006, -0.001122, 10.464445], [4.255833, 0.028274, 13.563863], [4.267024, 0.038003, 16.613228], [4.262202, 0.059903, 19.71874], [1.576518, 3.860177, 13.56331], [1.586092, 3.866172, 16.613228], [1.524877, 3.810345, 19.569454], [4.263843, 3.936081, 10.693906], [4.172901, 3.96737, 13.584636], [4.171498, 3.956533, 16.613228], [4.254848, 3.915056, 19.497529], [-1.268507, 7.897558, 13.556141], [-1.260922, 7.865904, 16.613228], [-1.243691, 7.929442, 19.660253], [1.326444, 8.055657, 10.453028], [1.327771, 7.974683, 13.555962], [1.324483, 7.956265, 16.613228], [1.319889, 8.000928, 19.663812], [-1.366904, 11.752767, 13.54341], [-1.356448, 11.784434, 16.613228], [-1.374143, 11.72748, 19.671106], [2.959095, 4.015016, 12.091747], [2.977976, 4.025248, 15.085967], [2.962332, 4.007277, 18.090876], [-0.062758, 7.849788, 12.029493], [-0.0674, 7.797189, 15.085967], [-0.057166, 7.83334, 18.12918], [-0.045198, 7.849675, -0.004907], [1.289174, 1.793733, 10.482912], [1.340221, 1.854411, 13.547464], [1.348812, 1.88597, 16.613228], [1.287929, 1.811001, 19.69313], [1.567893, 9.942688, 13.545999], [1.561763, 9.936467, 16.613228], [1.561906, 9.971167, 19.690123], [4.27786, 1.006767, 12.007773], [4.310057, 1.056648, 15.085967], [4.289791, 1.038915, 18.15563], [-1.426822, 10.738797, 12.0083], [-1.399482, 10.76579, 15.085967], [-1.407208, 10.754706, 18.127636], [-1.424668, 10.745216, 0.02481], [0.035686, 4.928707, 10.552407], [0.015317, 4.865995, 13.558539], [0.016731, 4.854571, 16.613228], [0.029711, 4.895934, 19.612669], [2.894839, 6.977374, 13.559593], [2.893845, 6.967866, 16.613228], [2.904953, 7.051413, 19.638949]]}}, "run_times": ["r²SCAN relaxation of a strained layer in the DFT code, 2 runs (20 atoms): 17 to 31 s each on 16 vCPUs (AMD EPYC).", "r²SCAN bands and permittivity of a strained layer in the DFT code, 2 runs (20 atoms): 106 to 119 s each on 16 vCPUs (AMD EPYC, Intel Xeon).", "r²SCAN, HSE06, dielectric-dependent hybrid and spin–orbit levels of a strained layer in the DFT code, 2 runs (20 atoms): 102 to 149 s each on 16 vCPUs (Intel Xeon).", "r²SCAN relaxation of the superlattice (140 atoms): 113 s on 16 vCPUs (AMD EPYC)."]}